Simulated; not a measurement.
{"series": "Exchange of hydroxide, oxide or water for Cl⁻, and a proton, to give Ti(IV) with 4 × chloride, at a net charge of q", "what_changes": "the net charge q, by protons", "about": "These values are gathered from the members' own records, and the series may have further members that aren't given here. A pair of members is compared in the methods that have both. The methods disagree on it if two put it in opposite orders, each by more than any stated margin, and it's otherwise too close to tell if one is within that margin. Signs are counted likewise. A percentage is null where the mean size is within the margin. Agreement between methods doesn't show that they're right.", "quantities": [{"quantity": "log₁₀ K of exchange, with 12 outer waters", "methods_and_checks": ["Single points in def2-TZVPD and SMD water, with any CCSD(T) in a local approximation (DLPNO) and near its basis limit, on B3LYP-D4's structures and vibrations of the lowest forms that a learned potential proposed, at 25 °C. Any CCSD(T) has ωB97M-V's outer waters. All methods share their arrangements, which scatter by about 6 kJ/mol a solute, so small differences between members may be chance. We found too few measured constants of this sort to check it. As a rough guide, this is the check of our binding constants. Against 553 binding constants that were measured, or follow from measured constants, ωB97M-V's values with 12 outer waters were 2.5 powers of ten off on average (50% of their mean size), with a mean error of +1.8.", {"for": ["q = 0"], "about": "The local approximation can err more for a metal's oxo ions than for other species. On seven such reactions it was within 0.04 eV of canonical CCSD(T) for four, and off by 1.0, 2.2 and 2.3 powers of ten for the rest, the last being for HMnO₄'s pKa with no outer waters, which it puts at −2.0 against the canonical −4.3 (about 50% off)."}], "members": [{"member": "q = 0", "note": "[TiCl₃(OH)(H₂O)₂] + Cl⁻ + H⁺ ⇌ [TiCl₄(H₂O)₂] + H₂O.", "ωB97M-V": -8.7, "PBE0-D3(BJ)": -7.4, "r²SCAN-D4": -7.9, "CCSD(T)": -5.0}, {"member": "q = −2", "note": "[TiOCl₃(OH)]²⁻ + Cl⁻ + H⁺ ⇌ [TiOCl₄(H₂O)]²⁻.", "ωB97M-V": 1.2, "PBE0-D3(BJ)": -1.6, "r²SCAN-D4": -1.6}], "agreement": {"margin": 0.5, "all methods": {"on_each_member's_sign": {"agree": 1, "disagree": 1}, "on_each_pair's_order": {"agree": 1, "disagree": 0}}, "PBE0-D3(BJ) against ωB97M-V": {"on_each_member's_sign": {"agree": 1, "disagree": 1}, "on_each_pair's_order": {"agree": 1, "disagree": 0}, "mean_difference": -0.75, "mean_absolute_difference_as_percent_of_the_mean_size": 41.4, "mean_absolute_difference_in_changes_between_members_as_percent_of_their_mean_size": 41.4}, "r²SCAN-D4 against ωB97M-V": {"on_each_member's_sign": {"agree": 1, "disagree": 1}, "on_each_pair's_order": {"agree": 1, "disagree": 0}, "mean_difference": -1.0, "mean_absolute_difference_as_percent_of_the_mean_size": 36.4, "mean_absolute_difference_in_changes_between_members_as_percent_of_their_mean_size": 36.4}}}, {"quantity": "log₁₀ K of exchange, with no outer waters", "methods_and_checks": ["Single points in def2-TZVPD and SMD water, with any CCSD(T) in a local approximation (DLPNO) and near its basis limit, on B3LYP-D4's structures and vibrations of the lowest forms that a learned potential proposed, at 25 °C. Each species' form was chosen by ωB97M-V, allowing for outer waters, and so needn't be its lowest without them, or in another method. We found too few measured constants of this sort to check it. As a rough guide, this is the check of our binding constants. Against 553 binding constants that were measured, or follow from measured constants, ωB97M-V's values with no outer waters were 9.3 powers of ten off on average (185% of their mean size), with a mean error of +9.3.", "The local approximation can err more for a metal's oxo ions than for other species. On seven such reactions it was within 0.04 eV of canonical CCSD(T) for four, and off by 1.0, 2.2 and 2.3 powers of ten for the rest, the last being for HMnO₄'s pKa with no outer waters, which it puts at −2.0 against the canonical −4.3 (about 50% off)."], "members": [{"member": "q = 0", "note": "[TiCl₃(OH)(H₂O)₂] + Cl⁻ + H⁺ ⇌ [TiCl₄(H₂O)₂] + H₂O.", "ωB97M-V": -1.6, "PBE0-D3(BJ)": 2.8, "r²SCAN-D4": 1.7, "LC-ωPBE-D3(BJ)": 1.0, "CCSD(T)": 3.7}, {"member": "q = −2", "note": "[TiOCl₃(OH)]²⁻ + Cl⁻ + H⁺ ⇌ [TiOCl₄]²⁻ + H₂O.", "ωB97M-V": 7.2, "PBE0-D3(BJ)": 10.7, "r²SCAN-D4": 9.2, "LC-ωPBE-D3(BJ)": 10.6}]}, {"quantity": "the product's shortest bond from the centre to that ligand, in Å", "methods_and_checks": ["B3LYP-D4 in C-PCM water, with no outer waters. Each species' form was chosen by ωB97M-V, allowing for outer waters, and so needn't be its lowest without them, or in another method."], "members": [{"member": "q = 0", "note": "In [TiCl₄(H₂O)₂].", "B3LYP-D4": 2.249}, {"member": "q = −2", "note": "In [TiOCl₄]²⁻.", "B3LYP-D4": 2.413}]}]}